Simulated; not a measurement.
{"formula": "Mg3Fe3(PO4)4", "space_group": "P1", "property": "piezoelectric response", "method": {"name": "r²SCAN+U (U = 2.5 eV on Fe), from the Berry phases and stresses of strained cells, the Born charges and the vibrations at Γ, at 0 K, with those charges from Berry phases, and with the electronic permittivity in HSE06, in its magnetic order", "program": "dft", "known_error": "In our tests of r²SCAN on three crystals like wurtzite, d₃₃ was 2 to 20% from the measured one, and a soft crystal's coefficients, or those whose electrons' and atoms' parts largely cancel, can be much further off; none of those tests was on a magnet."}, "notes": ["Perturbation theory here doesn't take r²SCAN with spin, so the electronic permittivity, on which k² and g rest in part, is HSE06's. In our tests HSE06's electronic permittivity was 5% below the measured one in MnO, and 7 to 25% below PBEsol+U's in four oxides.", "The coefficients are the independent ones of one domain, in Voigt's notation, with x along a and y in the plane of a and b. e is for a held strain, and d for a free crystal. Both change sign in the inverted crystal.", "The remaining notes are on the crystal's structure and ground state.", "In our tests on oxides, the gap in r²SCAN with a U missed measured ones by 0.5 eV on average, and was about as often too wide as too narrow.", "r²SCAN+U can choose the wrong magnetic order, or give one to a crystal that really has none."], "caution": "Some of these results are doubtful; see the notes after them.", "structure": {"cell": {"a": 5.141, "b": 7.62, "c": 8.31, "alpha": 90.2, "beta": 90.29, "gamma": 94.63}, "sites": [["Mg", "1a", 0, 0, 0], ["Mg", "1a", 0.0946, 0.1108, 0.6477], ["Mg", "1a", 0.503, 0.4981, 0.5016], ["Fe", "1a", 0.4134, 0.377, 0.1477], ["Fe", "1a", 0.5943, 0.6167, 0.8557], ["Fe", "1a", 0.9155, 0.8812, 0.3553], ["P", "1a", 0.0415, 0.6985, 0.6935], ["P", "1a", 0.4651, 0.7986, 0.1927], ["P", "1a", 0.5381, 0.1983, 0.8059], ["P", "1a", 0.9672, 0.2989, 0.3121], ["O", "1a", 0.0483, 0.2378, 0.1423], ["O", "1a", 0.0621, 0.8596, 0.5821], ["O", "1a", 0.1823, 0.4389, 0.3639], ["O", "1a", 0.2008, 0.8801, 0.1949], ["O", "1a", 0.3067, 0.6189, 0.6949], ["O", "1a", 0.3148, 0.0645, 0.8587], ["O", "1a", 0.4469, 0.2593, 0.6385], ["O", "1a", 0.4419, 0.6381, 0.0792], ["O", "1a", 0.5633, 0.3557, 0.9238], ["O", "1a", 0.5517, 0.7422, 0.363], ["O", "1a", 0.6812, 0.9345, 0.1361], ["O", "1a", 0.7001, 0.3762, 0.3096], ["O", "1a", 0.8011, 0.1165, 0.8016], ["O", "1a", 0.8254, 0.5621, 0.6365], ["O", "1a", 0.958, 0.7555, 0.8642], ["O", "1a", 0.9537, 0.1434, 0.4302]], "relaxed_in": "r²SCAN+U (U = 2.5 eV on Fe)", "starting_structure": "a calculated one from the Materials Project"}, "values": {"largest_longitudinal_e_C_per_m2": 0.04, "largest_longitudinal_d_pC_per_N": 0.5, "largest_shear_d_pC_per_N": 1.6, "size_of_hydrostatic_d_pC_per_N": 0.3, "largest_longitudinal_g_mV_m_per_N": 9.9, "largest_thickness_coupling_k2_percent": 0.0, "largest_shear_thickness_coupling_k2_percent": 0.2, "largest_clamped_film_e31f_C_per_m2": 0.08, "largest_harvesting_figure_GPa": 0.12, "e_C_per_m2": {"e11": -0.01, "e12": 0.01, "e13": 0.03, "e14": 0.01, "e15": -0.01, "e16": 0.0, "e21": -0.01, "e22": 0.0, "e23": 0.0, "e24": 0.06, "e25": 0.01, "e26": -0.02, "e31": 0.0, "e32": -0.01, "e33": -0.02, "e34": 0.0, "e35": 0.01, "e36": 0.0}, "d_pC_per_N": {"d11": -0.2, "d12": 0.0, "d13": 0.4, "d14": 0.3, "d15": -0.2, "d16": 0.3, "d21": 0.0, "d22": 0.0, "d23": 0.0, "d24": 1.4, "d25": 0.4, "d26": -0.6, "d31": 0.1, "d32": -0.1, "d33": -0.2, "d34": 0.1, "d35": 0.4, "d36": -0.1}}, "ground_state": {"method": "r²SCAN+U", "program": "dft", "energy_above_hull_meV_per_atom": 7, "magnetic_order": "ferrimagnetic", "kind_of_order_is_decided_in_this_method": false}, "notes_on_the_results": {"notes": ["Elastic constants, with the atoms free and no field: C₁₁ = 210, C₁₂ = 69.4, C₁₃ = 68.7, C₂₂ = 105, C₂₃ = 33.7, C₃₃ = 121, C₄₄ = 38.9, C₅₅ = 33.0 and C₆₆ = 30.1 GPa, among others.", "The longitudinal e is largest in size along (x, y, z) = (−0.19, −0.86, 0.47), at +0.04 C/m². Of that, +0.01 comes from the electrons with the atoms held, and +0.03 from the atoms' shifts.", "A plate's most nearly longitudinal thickness vibration has a coupling k² of under 0.1%, however the plate is cut. A shear thickness vibration's k² is up to 0.2%, with the normal along (x, y, z) = (0.20, 0.98, 0.06). Its motion is along (x, y, z) = (−0.26, 0.05, 0.97), with an e of 0.06 C/m² in size and a stiffness at zero field of 38.5 GPa. The static permittivity along that normal is 5.8.", "In a film that its substrate holds in the plane, the transverse coefficient e₃₁,f, which is the charge on its faces for a stretch in the plane, is up to 0.08 C/m² in size, with the film's normal along (x, y, z) = (−0.15, 0.84, 0.53). With that normal, e₃₁,f is −0.08 C/m² for a stretch along (x, y, z) = (−0.41, −0.54, 0.74), against −0.01 for one across that. Of the −0.08, +0.01 comes from the electrons with the atoms held, and −0.09 from the atoms' shifts, to which the vibration at 251 cm⁻¹ (53% O, 20% Mg and 19% Fe, by kinetic energy) gives −0.10. The harvesting figure e₃₁,f²/ε is up to 0.12 GPa, with the normal along (x, y, z) = (−0.16, 0.84, 0.52), where the film's relative permittivity is 5.9.", "In size, the largest longitudinal d is 0.5 pC/N, along (x, y, z) = (0.16, 0.80, 0.58). The largest voltage coefficient g of a plate with electrodes on its faces, which is d over the free crystal's permittivity, both along its normal, is 9.9 mV m/N, along (x, y, z) = (0.15, 0.80, 0.58). The largest shear coefficient of any cut is 1.6 pC/N in size, with the field along (x, y, z) = (0.18, 0.98, 0.03), and the shear in a plane that contains the field. The hydrostatic coefficient, which is the polarisation that an equal pressure on all sides gives, is 0.3 pC/N in size.", "No total e here reaches 0.1 C/m², and two programs' values can differ by 0.02 C/m², so e and the figures that follow from it are rough.", "For comparison, the crystal was relaxed again and calculated wholly in PBEsol, with a U of 3.5 eV on Fe. Its volume there is 0.5% larger. Its gap on the k-mesh is then 3.12 eV. That gives a largest longitudinal e of 0.04 C/m² and d of 0.6 pC/N. That relaxation, and any run in PBEsol with phonons or Berry phases, count in this record's times, but not in its values.", "The remaining notes are on the crystal's structure and ground state.", "The magnetic order is undecided, since the lowest states are too close to rank with confidence."]}, "run_times": {"this_property": ["r²SCAN+U finite-difference Γ-point phonons with their ground state (26 atoms, 32 k-points, spin-polarised): 23 min on 16 vCPUs (AMD EPYC).", "r²SCAN+U single point with Berry-phase polarisation, 170 runs (26 atoms, spin-polarised): from 14 s (45 k-points) to 1.9 min (60 k-points) on 16 vCPUs, summing to 71 min.", "HSE06 single point (26 atoms, 8 k-points, spin-polarised): 3.5 min on 16 vCPUs (AMD EPYC).", "HSE06 DFPT permittivity and Born charges with their ground state (26 atoms, 8 k-points, further k-points of its own for the field's response, spin-polarised): 7.1 min on 16 vCPUs (AMD EPYC).", "PBEsol+U single point, 3 runs (26 atoms, spin-polarised): from 9 s (32 k-points) to 37 s (144 k-points) on 16 vCPUs (AMD EPYC), summing to 58 s.", "PBEsol+U search for the lowest filling of the orbitals (26 atoms, 8 k-points, spin-polarised, light settings): 43 s on 4 vCPUs (Intel Xeon).", "PBEsol+U relaxation (26 atoms, 32 k-points, spin-polarised, 6 steps): 23 s on 16 vCPUs (AMD EPYC).", "PBEsol+U single point with band energies, 2 runs (26 atoms, 144 k-points, spin-polarised): 35 s (bands at 68 k-points) and 54 s (bands at 132 k-points) on 16 vCPUs (AMD EPYC).", "PBEsol+U DFPT Γ-point phonons, permittivity and Born charges with their ground state (26 atoms, 32 k-points, spin-polarised): 69 min on 16 vCPUs (AMD EPYC).", "PBEsol+U single point with Berry-phase polarisation, 13 runs (26 atoms, 60 k-points, spin-polarised): 16 to 96 s each on 16 vCPUs, summing to 6.2 min.", "Together these used 49 vCPU-hours."]}}